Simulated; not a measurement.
{"formula": "Dy4GaSbS9", "space_group": "Aea2", "property": "relaxed structure and ground state", "method": {"name": "r²SCAN+rVV10", "program": "our DFT code", "in_general": "The crystal is relaxed with density functional theory in our DFT code, a plane-wave PAW code, using r²SCAN+rVV10, with spin. That is r²SCAN, a meta-GGA functional, with the nonlocal rVV10 term for dispersion forces. DFT starts from a learned potential's guess (PET-MAD or PET-OMat) where that lies near the starting structure, and from the starting structure too where the guess goes far. A few collinear magnetic orders are tried wherever a moment survives, and the relaxation keeps the starting symmetry unless such an order lowers it. All this is at 0 K, for perfectly ordered crystals, without zero-point energy, spin–orbit coupling or a Hubbard U.", "caveats": ["Holding 4f in the core leaves false steps in formation energy. Beyond La's own error against measurement, our sesquioxides in plain r²SCAN are bound too weakly by 0.4 eV for each Pr, 0.25 for Nd and 0.1 for Sm, and too strongly by up to 0.1 for Tb to Er and 0.2 for Tm.", "The steps are smaller in alloys. The energy above competing phases mostly cancels these steps. A frozen 4f shell overstates the lanthanides' contraction. In our r²SCAN tests against measured cells, insulators' volumes were typically 2% too large with Pr or Nd and 1 to 2% too small with Dy to Tm, against 0.5% too large with Y, La or Lu.", "Our PAW files hold the 4f electrons of Dy in the core, as those of a trivalent ion, so its 4f moments and levels are left out unless a method treats that shell by name."]}, "notes": ["Dy is calculated as trivalent, with its 4f electrons held in the core, so their moment and levels are left out. Its PAW file is pslibrary's, regenerated by Quantum ESPRESSO 7.5's atomic code with an added f projector that was set by agreement with VASP.", "Holding 4f in the core leaves false steps in formation energy. Beyond La's own error against measurement, our sesquioxides in plain r²SCAN are bound too weakly by 0.4 eV for each Pr, 0.25 for Nd and 0.1 for Sm, and too strongly by up to 0.1 for Tb to Er and 0.2 for Tm. Gd's and Lu's, with 4f in the valence, are 0.15 and 0.2 too weak on that scale. The steps are smaller in alloys. The energy above competing phases mostly cancels these steps. A frozen 4f shell overstates the lanthanides' contraction. In our r²SCAN tests against measured cells, insulators' volumes were typically 2% too large with Pr or Nd and 1 to 2% too small with Dy to Tm, against 0.5% too large with Y, La or Lu."], "structure": {"cell": {"a": 13.439, "b": 13.765, "c": 13.986}, "sites": [["Dy", "8b", 0.1006, 0.172, 0], ["Dy", "8b", 0.1033, 0.1094, 0.4513], ["Dy", "8b", 0.1847, 0.1664, 0.7182], ["Dy", "8b", 0.1867, 0.3905, 0.4912], ["Ga", "8b", 0.0908, 0.395, 0.2268], ["Sb", "8b", 0.114, 0.4201, 0.7606], ["S", "4a", 0, 0, 0.0084], ["S", "4a", 0, 0, 0.6329], ["S", "8b", 0.012, 0.194, 0.8206], ["S", "8b", 0.0682, 0.2534, 0.5752], ["S", "8b", 0.0814, 0.0953, 0.2535], ["S", "8b", 0.0998, 0.409, 0.9353], ["S", "8b", 0.1896, 0.3009, 0.1315], ["S", "8b", 0.1967, 0.4883, 0.316], ["S", "8b", 0.2438, 0.233, 0.3859], ["S", "8b", 0.2474, 0.0574, 0.0709]], "relaxed_in": "r²SCAN+rVV10", "starting_structure": "a measured one from the Crystallography Open Database", "before_relaxation": {"space_group": "Aea2", "cell": {"a": 13.476, "b": 13.81, "c": 14.011}, "sites": [["Dy", "8b", 0.1007, 0.1714, 0], ["Dy", "8b", 0.1037, 0.1111, 0.448], ["Dy", "8b", 0.183, 0.1655, 0.717], ["Dy", "8b", 0.1869, 0.3905, 0.4901], ["Ga", "8b", 0.0917, 0.3945, 0.2268], ["Sb", "8b", 0.113, 0.4199, 0.7597], ["S", "4a", 0, 0, 0.0085], ["S", "4a", 0, 0, 0.6344], ["S", "8b", 0.0104, 0.1956, 0.8212], ["S", "8b", 0.0681, 0.2534, 0.5738], ["S", "8b", 0.0818, 0.0944, 0.2499], ["S", "8b", 0.0991, 0.4103, 0.9335], ["S", "8b", 0.1902, 0.301, 0.1311], ["S", "8b", 0.1966, 0.4888, 0.3156], ["S", "8b", 0.2453, 0.2338, 0.3845], ["S", "8b", 0.2485, 0.0574, 0.0693]]}}, "values": {"volume_Å3_per_atom": 21.56, "density_g_per_cm3": 5.8, "band_gap_eV": 2.56, "least_direct_gap_eV": 2.63, "magnetic_order_without_4f_moments": "none"}, "measured": ["Measured at an unlisted temperature: a = 13.476 Å, b = 13.810 Å and c = 14.011 Å (Chen et al., Journal of the American Chemical Society, 2011; COD 4105843). The relaxed volume is 0.8% smaller. In the measured cell, the relaxed fractional coordinates put every atom within 0.04 Å of its measured place."], "notes_on_the_results": {"notes": ["Relaxed Dy₄GaSbS₉: space group Aea2, 60 atoms in the primitive cell, 21.56 Å³ per atom, 5.80 g/cm³", "Neighbours: Dy1 has 7 S (6 at 2.70 to 2.82 and 1 at 3.39 Å) [1 more S at 3.71 Å]. Dy2 has 7 S (6 at 2.67 to 2.79 and 1 at 3.26 Å) [2 more S at 3.61 to 3.69 Å]. Dy3 has 8 S (6 at 2.70 to 2.81 and 2 at 3.33 to 3.58 Å). Dy4 has 7 S at 2.68 to 2.98 Å [1 more S at 3.77 Å]. Ga has 4 S at 2.26 to 2.30 Å [GaS₄ tetrahedron, angles 106 to 113°]. Sb has 4 S at 2.45 to 2.82 Å [SbS₄, all to one side, with angles of 79 to 159°]. S1 has 4 Dy (2 at 2.73 and 2 at 2.94 Å). S2 has 2 Ga at 2.30 Å (110° apart) and 4 Dy (2 at 3.26 and 2 at 3.58 Å). S3 has 1 Ga at 2.26 Å and 2 Dy at 2.75 and 2.79 Å. S4 and S9 have 4 Dy at 2.67 to 2.81 Å. S5 has 2 Sb at 2.45 and 2.64 Å and 2 Dy at 2.79 and 3.33 Å. S6 has 1 Sb at 2.46 Å and 4 Dy (3 at 2.75 to 2.98 and 1 at 3.39 Å). S7 has 1 Ga at 2.28 Å and 3 Dy (1 at 2.78, 1 at 2.82 and 1 at 2.85 Å). S8 has 1 Ga at 2.29 Å, 2 Dy at 2.80 and 2.81 Å and 1 Sb at 2.82 Å. S10 has 4 Dy (1 at 2.68 and 3 at 2.71 Å). The shortest Dy–Sb distance is 3.67 Å, Sb–Sb 3.77 Å, Ga–Ga 3.78 Å, Dy–Ga 3.80 Å and Dy–Dy 3.96 Å.", "Formation energy: −1.837 eV per atom, from hcp Dy (space group P6_3/mmc; taken without spin, though weak 5d moments would lower it by about 20 meV per atom), α-Ga (space group Cmce), rhombohedral Sb (space group R-3m) and orthorhombic S₈ (space group Fddd).", "Magnetism: no moments survive from a start with parallel spins. Dy's 4f moment is left out, since its 4f electrons are held in the core.", "Band gap (r²SCAN+rVV10): 2.56 eV, indirect, from a point near k = (0.33, 0, 0) to the zone-boundary point k = (0.5, 0, 1). The least direct gap is 2.63 eV, at a point near k = (0.33, 0, 0). Here k is in the reciprocal axes of the conventional cell.", "Spin–orbit coupling: no result, so neither the bands nor the formation energy is corrected for it. The electrons did not reach self-consistency."], "on_the_method": {"caveats": ["Spin–orbit coupling: no result, so neither the bands nor the formation energy is corrected for it."]}}, "run_times": {"this_calculation": ["The learned potential PET-OMat, first guess at the structure, which DFT may not use (60 atoms): 9 s on 4 vCPUs (Intel Xeon).", "Our DFT code, r²SCAN+rVV10 single point, 2 runs (60 atoms): 36 s (32 k-points) and 46 s (8 k-points, spin-polarised) on 16 vCPUs (AMD EPYC).", "Our DFT code, r²SCAN+rVV10 relaxation (60 atoms, 8 k-points, 7 steps): 45 s on 16 vCPUs (AMD EPYC).", "Our DFT code, r²SCAN+rVV10 single point with band energies, 3 runs (60 atoms, 8 k-points): from 48 s (bands at 24 k-points) to 7.2 min (bands at 47 k-points) on 16 vCPUs, summing to 9.9 min."]}}